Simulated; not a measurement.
{"property": "binding of a point defect to a dislocation", "host": "GaAs", "host_structure": "zinc-blende", "dislocation": "Frank partial of vacancy type", "burgers_vector": "1/3⟨111⟩, 3.27 Å long", "line": "⟨110⟩", "fault_plane": "{111}", "core": "Ga core", "form": "a bonding that the learned potential proposed, split or spread over 8 Å", "defect": "interstitial Zn", "series": ["Interstitials at the Frank partial of vacancy type (Ga core) in GaAs, by defect", "Interstitial Zn at the dislocations of GaAs, by dislocation"], "definition": "The defect's energy in the perfect crystal less that at its best place found at the core, each over the same cell without it, so that a positive value means attraction. The defect is defined by the atoms added and removed, and may take any shape. The main value has the Fermi level at the middle of each method's own gap, and on each side the charge that HSE06 makes stable there, among those found. The cores' own bands keep their filling.", "cell": "A periodic cell of 616 atoms, 16.0 Å long along the line, has two straight dislocations of opposite sign, joined by a ribbon of intrinsic stacking fault. Each lies 18 Å from the nearest other, and the cell was strained to cancel its mean stress, except along the line. The two cores are chemically unlike, and can carry opposite charges, which shifts each one's electrostatic potential. One dislocation takes the defect.", "method": "Plane-wave PAW DFT in our DFT code, at 0 K, with no vibrations or spin–orbit coupling. Every run has a cutoff of 330 eV (the middle of its fade, and below the program's default for many elements), with our DFT code's larger frozen core for As, and Gaussian smearing of 0.01 eV. r²SCAN relaxed the structures, at its own lattice. The values in HSE06 and a dielectric-dependent r²SCAN hybrid (8.6% exact exchange, which is 1/ε∞ in r²SCAN) are single points on those. Each supercell's energy follows our DFT code's search for lower electronic states, magnetic ones included. The reference is a perfect supercell of 576 atoms with the same length along the line. Forces are under 0.02 eV/Å, at the k-point (¼, ¼, ¼). Charged cells have Kumagai and Oba's correction, with r²SCAN's static permittivity (a mean of 13.7), and the two cells are aligned by the potential at the atoms farthest from the cores. A charge counts only where our own test finds its carriers bound to the defect, and not spread through the cell or along a core. A carrier that only a hybrid's own relaxation would trap is missed.", "search": "At the core the learned potential PET-MAD made 96 relaxations, from unlike hollows and other places and from random leaps. At each charge of the main search another learned potential relaxed 76 starts. In 240 more in all, the interstitial had changed places with a near atom. DFT relaxed 34 structures: the lowest of those, and at other charges its own lowest and some with a bond opened. The perfect crystal was searched likewise, with 11 in DFT.", "known_errors": "This kind of calculation missed its small check against measurements. In Si, r²SCAN binds neutral O 44% and neutral B 90% more strongly than measured, and neutral Au 53% more weakly, though measurements average over sites. A weaker check of sites, mostly against images of nitride alloys, passed with 9 of 10: in eight cases in GaN, AlN and diamond (four from one experiment) r²SCAN puts the solute on the observed side of the core, as its size alone would, and in GaN it picks the dislocation that gathers more Al, but not the one that gathers more Mg. Binding energies in other hosts, and the charge levels, are unchecked. In 15 repeats, a cell with 1.8 times the atoms changed r²SCAN's binding by 0.025 eV (3%) on average, and by up to 0.08 eV (20%) for a charged dopant in GaAs. In 5, a longer line changed it by 0.016 eV (1%) on average. In 29 random cases, two searches from different seeds, one twice as wide and neither with exchanges of atoms, gave main values within 0.05 eV in 25. For a vacancy and an interstitial in SiC they differed by 0.6 and 0.7 eV (19 and 66%). In 6 cases the energy at some charge differed by over 0.1 eV, so the other charges and the levels are less sure. On 67 bindings in 14 semiconductors, r²SCAN in VASP differed by 0.024 eV (2%) on average, and at most by 0.18 eV (43%), for Cu in InP. That leaves out five in which VASP ended in another spin state, and those in which it gave no value. In 58 tests of r²SCAN, PBEsol and RPBE on small cells, these settings gave forces within 0.5% of those at 600 eV with the default cores.", "charge": {"at_the_core": 0, "in_the_perfect_crystal": 2}, "binding_energy_eV": {"r²SCAN": 1.48, "HSE06": 1.56, "dielectric-dependent r²SCAN hybrid": 1.48}, "by_charge": {"+2": {"r²SCAN at the core": "3 As + 5 Ga at 2.41–3.00 Å, 0.0 μB", "r²SCAN in the perfect crystal": "4 As + 6 Ga at 2.51–2.94 Å, 0.0 μB", "binding_eV": {"r²SCAN": 0.75, "HSE06": 0.72}}, "+1": {"r²SCAN at the core": "2 As + 2 Ga at 2.41–2.57 Å, 1.0 μB, and metastable, as freeing carriers to a band gains 0.12 eV", "r²SCAN in the perfect crystal": "4 As + 6 Ga at 2.52–2.93 Å, 1.0 μB"}, "0": {"r²SCAN at the core": "4 As at 2.49–2.51 Å, 0.0 μB", "r²SCAN in the perfect crystal": "4 As + 1 Ga at 2.34–2.58 Å, 0.0 μB", "binding_eV": {"r²SCAN": 1.62, "HSE06": 1.77}}, "−1": {"r²SCAN at the core": "1 As + 4 Ga at 2.45–3.03 Å, 1.0 μB, but not stable while the clean core is neutral, so the core itself may hold these carriers", "r²SCAN in the perfect crystal": "not calculated"}, "−2": {"r²SCAN at the core": "3 As + 1 Ga at 2.39–2.71 Å, 0.0 μB, but not stable while the clean core is neutral, so the core itself may hold these carriers", "r²SCAN in the perfect crystal": "leaves electrons in a band"}}, "charge_levels": {"about": "Transitions between the charges that count, in eV above the perfect crystal's valence edge, so with no shallow, hydrogen-like ones. HSE06 has only the charges that r²SCAN makes stable in or near its gap, at the core or in the crystal. The core's are given only within the window in which the clean core stays neutral, as judged by the clean array's bands and by opening a bond to trap two carriers.", "r²SCAN": {"crystal's_gap": 0.96, "in_the_perfect_crystal": {"+2/0": 0.55}, "window": [0.09, 0.85], "at_the_core": "none found", "binding_eV_with_the_Fermi_level_at_the_window's_ends": [0.75, 1.62]}, "HSE06": {"crystal's_gap": 1.36, "in_the_perfect_crystal": {"+2/0": 0.78}, "window": [0.1, 1.22], "at_the_core": {"+2/0": 0.26}, "binding_eV_with_the_Fermi_level_at_the_window's_ends": [0.72, 1.77]}}, "by_place": {"about": "r²SCAN's binding at each unlike place that it relaxed, with the charge +2 there and in the perfect crystal.", "columns": ["x from the core's middle (Å)", "y", "the clean site's volume (% over the crystal's)", "nearest atoms", "binding (eV)"], "rows": [[0.4, 1.2, 0.9, "3 As + 5 Ga at 2.41–3.00 Å", 0.75], [0.6, 1.0, 5.4, "3 As + 2 Ga at 2.41–2.87 Å", 0.69], [-0.2, 2.0, 0.2, "5 As + 2 Ga at 2.59–3.12 Å", 0.66], [1.2, -1.0, 1.8, "2 As + 4 Ga at 2.43–2.67 Å", 0.64], [0.9, -0.3, 2.3, "2 As + 2 Ga at 2.38–2.64 Å", 0.48], [0.9, -0.2, 1.7, "2 As + 2 Ga at 2.39–2.65 Å"]]}, "structures_in_r²SCAN": {"about": "Of the main states. Atoms are given in Å from the guest, with z along the line, and at the core y normal to {111}. The crystal's nearest neighbours are 2.45 Å apart. An interstitial's clean site is the six nearest atoms of the clean cell. A Löwdin charge depends on its basis, and suits only a comparison of the two places.", "clean_core": {"period_ang": 8.02, "in_8.02_ang_of_line": {"rings_of_3_4_5_or_7_atoms": {"4": 2, "5": 7, "7": 6}, "atoms_without_their_four_usual_neighbours": {"As bonded to 5 Ga": 2, "Ga bonded to 3 As and 1 Ga": 6}}, "shortest_and_longest_bonds_ang": {"Ga–As": [2.38, 2.72], "Ga–Ga": [2.4, 2.47]}, "least_and_greatest_bond_angle_deg": [75, 157]}, "at_the_core": {"ang_from_the_core's_middle": 4.0, "side": "away from the extra half-plane (stretched)", "clean_site's_Voronoi_volume_percent_over_the_crystal's": 7.0, "electron's_potential_energy_at_the_clean_site_over_the_far_atoms'_eV": -0.06, "nearest_atoms": "4 As at 2.49–2.51 Å", "host_atoms_that_moved_over_0.3_bonds": 1, "Lowdin_charge_e": 1.24, "moment_added_to_the_cell_muB": 0.0, "atoms": ["Zn 0.00 0.00 0.00", "As 2.13 -1.29 0.01", "As 0.18 2.49 -0.01", "As -1.41 -0.46 2.02", "As -1.41 -0.46 -2.02", "Ga -3.15 0.72 0.00", "Ga 3.41 -0.46 -1.96", "Ga 3.41 -0.46 1.99", "Ga 2.55 3.08 -0.01", "Ga -0.02 -0.07 -4.03", "Ga -0.02 -0.07 4.03", "Ga -2.40 -2.64 2.05", "Ga -2.40 -2.64 -2.06", "Ga -0.82 3.53 1.99", "Ga -0.81 3.53 -2.00"]}, "in_the_perfect_crystal": {"nearest_atoms": "4 As + 6 Ga at 2.51–2.94 Å", "host_atoms_that_moved_over_0.3_bonds": 0, "Lowdin_charge_e": 1.4, "moment_added_to_the_cell_muB": 0.0, "charge_correction_eV": 0.21, "atoms": ["Zn 0.00 0.00 0.00", "As 2.36 0.84 0.00", "As -1.19 0.84 -2.05", "As 0.00 -2.51 0.00", "As -1.19 0.83 2.05", "Ga 1.19 1.70 -2.07", "Ga 2.40 -1.70 0.00", "Ga 1.19 1.70 2.08", "Ga -1.21 -1.70 -2.07", "Ga -1.21 -1.70 2.08", "Ga -2.41 1.69 0.00"]}}, "run_times": ["r²SCAN relaxation of the host alone in the dipole's cell, with a search for lower electronic states, in our DFT code (616 atoms): 56 s on one H200.", "a search of a defect's sites and shapes, with the learned potential PET-MAD, 2 runs (576 to 616 atoms): 344 to 1,182 s each on 16 vCPUs (AMD EPYC, Intel Xeon).", "r²SCAN relaxation of the defect in the dipole's cell, with a search for lower electronic states, in our DFT code, 34 runs (617 atoms): 57 to 205 s each on one H100.", "relaxations with a learned potential, and not DFT, 15 runs (577 to 617 atoms): 4 to 33 s each on one shared H100.", "r²SCAN relaxation of the host after the guest has left, in the dipole's cell, with a search for lower electronic states, in our DFT code, 4 runs (616 atoms): 61 to 103 s each on one H100.", "HSE06 single point of the defect in the dipole's cell, with a search for lower electronic states, in our DFT code, 3 runs (617 atoms): 123 to 125 s each on one H100.", "HSE06 single point of the host alone in the dipole's cell, with a search for lower electronic states, in our DFT code (616 atoms): 108 s on one H200.", "r²SCAN relaxation of carriers that the clean core traps, in the dipole's cell, with a search for lower electronic states, in our DFT code, 2 runs (616 atoms): 59 to 102 s each on one H200.", "HSE06 single point of carriers that the clean core traps, in the dipole's cell, with a search for lower electronic states, in our DFT code (616 atoms): 102 s on one H200.", "dielectric-dependent r²SCAN hybrid single point of the defect in the dipole's cell, with a search for lower electronic states, in our DFT code (617 atoms): 156 s on one H100.", "dielectric-dependent r²SCAN hybrid single point of the host alone in the dipole's cell, with a search for lower electronic states, in our DFT code (616 atoms): 134 s on one H200.", "r²SCAN relaxation of the host alone in the perfect supercell, with a search for lower electronic states, in our DFT code (576 atoms): 41 s on one H100.", "r²SCAN relaxation of the defect in the perfect supercell, with a search for lower electronic states, in our DFT code, 11 runs (577 atoms): 45 to 229 s each on one H100.", "HSE06 single point of the defect in the perfect supercell, with a search for lower electronic states, in our DFT code, 2 runs (577 atoms): 98 to 100 s each on one H100.", "HSE06 single point of the host alone in the perfect supercell, with a search for lower electronic states, in our DFT code (576 atoms): 87 s on one H200.", "dielectric-dependent r²SCAN hybrid single point of the defect in the perfect supercell, with a search for lower electronic states, in our DFT code (577 atoms): 128 s on one H100.", "dielectric-dependent r²SCAN hybrid single point of the host alone in the perfect supercell, with a search for lower electronic states, in our DFT code (576 atoms): 114 s on one H200."]}